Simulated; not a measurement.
{"formula": "LaPtIn5", "space_group": "P4/mmm", "property": "orbital make-up of the electronic states", "method": {"name": "r²SCAN, with Löwdin's projections of the states", "program": "our DFT code", "known_error": "In our tests on 61 crystals, our DFT code and VASP agreed within 0.05 eV on a centre and 1 point on a share nine times in ten, but another choice of orbitals often changes a share by 10 to 60% of itself, and typically moves a centre by 0.1 eV, or by 0.3 for an early metal's d and 0.7 for a metal's p."}, "notes": ["Our DFT code projects the states on free atoms' orbitals, made orthogonal by Löwdin's method, and our own script averages over energy, so counts and shares are approximate.", "A shell's centre is the mean energy of the middle 80% of its filled states, over all its element's atoms, and its marks are the means around their 10% and 90% points. Its count includes its share of the bonds, so a formally empty shell has one too.", "Energies are from the Fermi level, and states are counted down to −12 eV, or −17 for La 5d, In 5s and In 5p. A shell may have gaps between its marks, so its centre is a mean and needn't be a level. Weight in a distant band can pull a mark far out, and the centre too.", "Densities of states are of both spins, and are converged to about 5%, except beside narrow peaks and in dips. Those at the Fermi level are averaged over about 0.1 eV, so beside a steep edge they take in its tail.", "The rest of the states lies in shells that aren't named, such as most elements' outer s, or in no orbital, as between the atoms. Most metals' empty p shells aren't projected on, so their neighbours' counts and shares take in part of that weight.", "The d shell of La is wide enough to take in part of the neighbours' states, so its weight in the filled states and at the Fermi level can be too high.", "The f shell of La is empty in the free atom, so its count is mixed in from other states, and its weight in the filled states and at the Fermi level depends much on the projection.", "These states are calculated without spin–orbit coupling, which would split In 5p and Pt 5d."], "structure": {"cell": {"a": 4.759, "c": 7.618}, "sites": [["La", "1a", 0, 0, 0], ["Pt", "1b", 0, 0, 0.5], ["In", "1c", 0.5, 0.5, 0], ["In", "4i", 0, 0.5, 0.3034]], "relaxed_in": "r²SCAN", "starting_structure": "a calculated one from the Alexandria database"}, "values": {"filled_shells": {"La 5d": {"electrons_per_atom": 2.5, "centre_eV": -2.57, "lower_mark_eV": -6.2, "upper_mark_eV": -0.6}, "La 4f": {"electrons_per_atom": 0.2, "centre_eV": -1.12, "lower_mark_eV": -3.8, "upper_mark_eV": -0.1}, "Pt 5d": {"electrons_per_atom": 9.0, "centre_eV": -3.76, "lower_mark_eV": -5.2, "upper_mark_eV": -2.3}, "In 5s": {"electrons_per_atom": 1.1, "centre_eV": -5.65, "lower_mark_eV": -8.4, "upper_mark_eV": -1.9}, "In 5p": {"electrons_per_atom": 1.9, "centre_eV": -3.23, "lower_mark_eV": -7.2, "upper_mark_eV": -0.7}}, "states_at_the_fermi_level_per_eV_per_atom": 0.4, "mean_states_per_eV_per_atom_in_ranges_from_the_fermi_level": {"−1.5 to 0 eV": 0.39, "−0.3 to 0 eV": 0.37, "0 to 0.3 eV": 0.43, "0 to 1.5 eV": 0.44}, "shares_at_the_fermi_level_percent": {"In 5p": 51, "La 5d": 17, "In 5s": 14, "Pt 5d": 7, "La 4f": 7, "the rest": 4}, "states_at_the_fermi_level_per_eV_per_atom_of_its_element": {"La 5d": 0.47, "La 4f": 0.19, "Pt 5d": 0.21, "In 5s": 0.077, "In 5p": 0.29}}, "ground_state": {"method": "r²SCAN", "program": "our DFT code", "energy_above_hull_meV_per_atom": 0, "magnetic_order": "none"}, "notes_on_the_results": {"notes": ["Within 1.5 eV of the Fermi level the density of states, per eV and atom and averaged over about 0.1 eV, is highest (0.64) at −1.45 eV. Within 1.5 eV of the Fermi level it is lowest (0.29) at −0.30 eV."]}, "run_times": {"this_property": ["Our DFT code, r²SCAN single point with density of states (7 atoms, 320 k-points, 1,764-point k-mesh for the density of states): 41 s on 4 vCPUs (AMD EPYC)."]}}